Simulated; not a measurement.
{"formula": "CaCO3", "space_group": "R-3c", "property": "the electronic and static permittivities, Born charges and optical vibrations at Γ", "method": {"name": "the dielectric response, starting from the crystal as relaxed in r²SCAN", "program": "our DFT code", "run_in": "r²SCAN", "as_run": ["Our DFT code calculated the response to a field and the vibrations at Γ by perturbation theory in r²SCAN, for the relaxed crystal."], "by_quantity": ["birefringence: r²SCAN, of the electrons alone, at long wavelengths; in size", "refractive index: r²SCAN, of the electrons alone, at long wavelengths"], "in_general": "Perturbation theory gives the electronic permittivity and, except in most magnets, the Born charges. Where it can't take the ground state's functional, another stands in. Harmonic vibrations give the ions' part. Against measurements, r²SCAN's electronic permittivity was typically 5% off (HSE06's 2%), at worst 31% high or 66% low, and the top frequency 3%. Across 120 crystals, r²SCAN's static permittivity was typically 4% off below 20, and 21% above. Our DFT code gives the electrons' response and force constants. A repeat uses VASP. Our own scripts take slopes where runs give only forces or Berry phases, impose symmetry and sum rules, find the modes, and apply Gonze and Lee's formulas."}, "notes": ["Our DFT code calculated the response to a field and the vibrations at Γ by perturbation theory in r²SCAN, for the relaxed crystal."], "values": {"electronic_permittivity": 2.63, "static_permittivity": 8.5, "refractive_index": 1.62, "birefringence": 0.171, "lowest_optical_vibration_at_Γ_in_cm⁻¹": 98, "highest_vibration_at_Γ_without_the_longitudinal_shift_in_cm⁻¹": 1443, "highest_vibration_at_Γ_with_the_longitudinal_shift_in_cm⁻¹": 1560}, "structure": {"cell": {"a": 5.003, "c": 16.97}, "sites": [["Ca", "6b", 0, 0, 0], ["C", "6a", 0, 0, 0.25], ["O", "18e", 0.2571, 0, 0.25]], "relaxed_in": "r²SCAN", "starting_structure": "a measured one from the Crystallography Open Database"}, "notes_on_the_results": {"notes": ["Electronic permittivity ε∞, with the ions held: 2.81 in the plane of a and b and 2.26 along c, with a mean of 2.63. Well below the gap and above the vibrations, the mean gives a refractive index of 1.620, and the birefringence is 0.171, with the lower index for a field along c.", "Born charges in e, as means over directions: Ca +2.46, C +2.26 (principal values +0.32, +3.24 and +3.24), O −1.57 (principal values −2.58, −1.34 and −0.80).", "Static permittivity, with the ions free and the cell held: 8.86 in the plane of a and b and 7.64 along c, with a mean of 8.45. Of the 5.83 that the ions add to the mean, 1.69 comes from the vibration at 101 cm⁻¹ (kinetic energy 72% O and 27% Ca), 1.29 from that at 297 cm⁻¹ (52% O and 43% Ca) and 1.21 from that at 98 cm⁻¹ (79% O and 19% Ca). The polar vibrations' mean frequency, weighted by what each adds and taken over inverse squares, is 134 cm⁻¹.", "Optical vibrations at Γ, without the longitudinal shift, run from 98 to 1443 cm⁻¹, and number 27. The lowest one's kinetic energy is 79% O and 19% Ca, and the highest one's 74% C and 26% O. With the field that a long polar wave brings, the highest frequency in any direction is 1560 cm⁻¹."]}, "run_times": {"this_calculation": ["Our DFT code, r²SCAN DFPT Γ-point phonons, permittivity and Born charges with their ground state (10 atoms, 108 k-points): 32 s on 16 vCPUs (AMD EPYC)."]}}